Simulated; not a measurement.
{"formula": "KAsF6", "space_group": "R-3", "property": "large polarons", "method": {"name": "r²SCAN, by Fröhlich's model and Feynman's solution of it, from the band masses, the Born charges and the vibrations at Γ", "program": "dft", "known_error": "In our tests on six simple semiconductors and halides, the electrons' coupling lay within 20% of the value that follows from measurements in five (listed by Devreese, arXiv:cond-mat/0004497) and was half of it in CuCl (whose measured phonon we took from memory), and holes, edges of d or f bands and compounds of Pb, Bi or Po weren't tested."}, "notes": ["Spin–orbit coupling is left out. Where an edge is made of the levels of As, other than s levels, it can change that carrier's mass severalfold, and the other values change with the mass.", "Masses are in electron masses, at the polar phonons' energy from each band edge, and α is the Fröhlich coupling. The model leaves out short-range forces, which can trap a carrier whatever its α.", "Here k is in the reciprocal vectors of the cell that is given.", "The remaining notes are on the crystal's structure and ground state.", "The gap of a halide in r²SCAN is typically 25 to 35% too narrow, by our tests."], "values": {"electron_frohlich_coupling": 6.5, "electron_polaron_binding_meV": null, "electron_polaron_mass_m_e": null, "hole_frohlich_coupling": 20.7, "hole_polaron_binding_meV": null, "hole_polaron_mass_m_e": null, "mean_longitudinal_polar_phonon_meV": 33}, "structure": {"cell": {"a": 7.303, "c": 7.17}, "sites": [["K", "3a", 0, 0, 0], ["As", "3b", 0, 0, 0.5], ["F", "18f", 0.0682, 0.2181, 0.6421]], "relaxed_in": "r²SCAN", "starting_structure": "a measured one from the Crystallography Open Database"}, "ground_state": {"method": "r²SCAN", "program": "dft", "energy_above_hull_meV_per_atom": 0, "magnetic_order": "none"}, "notes_on_the_results": {"notes": ["ε∞ is 1.97 and ε₀ is 5.17, and 1/ε∞ − 1/ε₀, as a mean over directions, is 0.315. The longitudinal polar modes that screen most lie between 16 and 91 meV. One mean stands for them only roughly.", "Electrons, at Γ: the conductivity mass is 0.90, and α uses ⟨√m⟩² = 0.90. Summed over the polar modes, α is 6.50, and with a mean phonon of 33 meV the length √(ħ/2mω) is 11.4 Å. The polaron is bound by 242 meV, and its mass is 8.7. The polaron's binding and mass count as no value, since so strongly coupled a carrier may well trap itself and hop, which a large polaron's model doesn't describe.", "Holes, at Γ: the conductivity mass is 9.0, and α uses ⟨√m⟩² = 9.2. Summed over the polar modes, α is 20.66, and with a mean phonon of 33 meV the length √(ħ/2mω) is 3.6 Å. The polaron is bound by 1580 meV, and its mass is 34000. The polaron's binding and mass count as no value, since so strongly coupled a carrier may well trap itself and hop, which a large polaron's model doesn't describe. Another valley at the zone-boundary point k = (0.5, 0.5, 0), 0.11 eV further from the gap, is left out."]}, "run_times": {"this_property": ["r²SCAN DFPT Γ-point phonons, permittivity and Born charges with their ground state (8 atoms, 100 k-points, further k-points of its own for the field's response): 12 s on 16 vCPUs (Intel Xeon).", "r²SCAN single point with band energies, 4 runs (8 atoms, 100 k-points): from 4 s (bands at 7 k-points) to 6 s (bands at 77 k-points) on 4 vCPUs (AMD EPYC), summing to 18 s.", "Together these used 4.4 vCPU-minutes."]}}